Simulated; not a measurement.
{"formula": "CaHgI4", "space_group": "P2/m", "property": "one free layer's structure and bands, and the energy to peel it off the crystal", "method": {"name": "r²SCAN+rVV10, with HSE06 for the gap that is marked so", "program": "dft", "known_error": "In our tests its exfoliation energies lay within the wide scatter of measurements for three crystals and 35% under the one measurement for a fourth, the gaps of 11 monolayers were on average a fifth narrower than tunnelling spectra give on a substrate (which itself narrows them), and the ionisation energies of three dichalcogenides were within 0.15 eV of the usual values on a substrate, so that with the narrow gaps their affinities came out 0.4 to 0.6 eV too large, while wide-gap BN's ionisation energy was 1.5 eV too small. Those tests were all without HSE06."}, "notes": ["X lies along the layer's a, and Y along its b.", "The layer's other figures leave out spin–orbit coupling.", "The shortest contact between the crystal's layers is I–I.", "The layer was relaxed with about 14 Å of vacuum between its images, keeping its symmetry, and wasn't tested for distortions or unstable vibrations. Its cell is converged to about 0.3% by its stress, with any steps made between relaxations in fixed cells.", "The space group and the ground state are the bulk crystal's, as are the sizes of the errors in the later notes, though their warnings about the method hold for the layer too.", "The remaining notes are on the crystal's structure and ground state.", "The gap of a halide in r²SCAN+rVV10 is typically 25 to 35% too narrow, by our tests.", "With spin–orbit coupling a gap in r²SCAN+rVV10 is usually too narrow, so it needn't be nearer the real one than the gap without."], "caution": "Some of these results are doubtful; see the notes after them.", "structure": {"free_layer": {"layer_group_in_its_standard_setting": "p2/m11", "cell": {"a": 4.355, "b": 7.574, "gamma": 90.0}, "columns": ["element", "x", "y", "height_Å"], "atoms": [["Ca", 0.0, 0.0, 0.0], ["Hg", 0.5, 0.5, 0.0], ["I", 0.5, 0.1688, -1.809], ["I", 0.0, 0.655, -1.744], ["I", 0.0, 0.345, 1.744], ["I", 0.5, 0.8312, 1.809]], "relaxed_in": "r²SCAN+rVV10"}, "bulk_crystal": {"cell": {"a": 6.954, "b": 4.346, "c": 7.579, "beta": 90.94}, "sites": [["Ca", "1a", 0, 0, 0], ["Hg", "1f", 0, 0.5, 0.5], ["I", "2m", 0.2494, 0, 0.6585], ["I", "2n", 0.2618, 0.5, 0.1709]], "relaxed_in": "r²SCAN+rVV10", "starting_structure": "a calculated one from the Alexandria database"}}, "values": {"exfoliation_energy_meV_per_Å2": 11.9, "exfoliation_energy_meV_per_atom": 65, "layer_band_gap_eV": 1.66, "layer_gap_is_direct": false, "layer_least_direct_gap_eV": 1.8, "layer_valence_top_at": "Y", "layer_conduction_bottom_at": "S", "layer_band_gap_hse06_eV": 2.23, "layer_band_gap_with_spin_orbit_eV": 1.54, "layer_ionisation_energy_eV": 6.65, "layer_electron_affinity_eV": 4.99, "layer_magnetic_order": "none", "layer_thickness_between_outermost_nuclei_Å": 3.62, "layer_strain_when_freed_percent": {"least": -0.1, "greatest": 0.2}, "layer_spacing_in_the_crystal_Å": 6.95, "shortest_contact_between_layers_Å": 4.22}, "ground_state": {"method": "r²SCAN+rVV10", "program": "dft", "energy_above_hull_meV_per_atom": 35, "magnetic_order": "none"}, "notes_on_the_results": {"notes": ["Where the edges lie is less sure than the gap, since other valleys may come close.", "In HSE06, by the DFT code, at the same positions and without spin–orbit coupling, the layer's gap is 2.23 eV, indirect by 0.15 eV. The crystal's gap in HSE06 is 2.10 eV.", "In the DFT code's r²SCAN+rVV10, the layer's gap is 1.54 eV with spin–orbit coupling and 1.66 eV without."]}, "run_times": {"this_property": ["r²SCAN+rVV10 single point, 10 runs (6 atoms): from 13 s to 18 s (both of those: 72 k-points) on 4 vCPUs (Intel Xeon), summing to 2.6 min.", "r²SCAN+rVV10 relaxation in a fixed cell, 4 runs (6 atoms, 18 k-points, cell with vacuum): from 17 s (2 steps) to 24 s (4 steps) on 4 vCPUs (Intel Xeon), summing to 85 s.", "r²SCAN+rVV10 single point with band energies, 4 runs (6 atoms, cell with vacuum): from 6 s (16 k-points, bands at 46 k-points) to 21 s (16 k-points, bands at 58 k-points) on 16 vCPUs, summing to 54 s.", "r²SCAN+rVV10 single point with band energies, 2 runs (6 atoms, bands at 17 k-points, cell with vacuum): 26 s (16 k-points) and 28 s (18 k-points) on 4 vCPUs (Intel Xeon).", "HSE06 single point with band energies (6 atoms, 18 k-points, bands at 3 k-points): 24 s on 32 vCPUs (Intel Xeon).", "HSE06 single point with band energies (6 atoms, 48 k-points, bands at 7 k-points): 28 s on 16 vCPUs (Intel Xeon).", "r²SCAN+rVV10+SOC single point with band energies, 2 runs (6 atoms, 15 k-points, cell with vacuum): 17 s (with a search for the band edges over many further k-points) and 19 s (bands at 12 k-points) on 16 vCPUs (Intel Xeon).", "Together these used 64 vCPU-minutes."]}}